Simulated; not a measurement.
{"formula": "Ta2Sb2S7", "space_group": "Imm2", "property": "point defect", "of": {"defect": "Br on S's site", "site": ["S", "4d", 0, 0.3909, 0.5844]}, "method": {"name": "DD-RSH-CAM supercell at one k-point, with the atoms held where r²SCAN+rVV10 left them after a search in PBEsol, and corrected for its size", "program": "VASP 6.6.1, with our DFT code for the band gap and the permittivities, and pydefect 0.10.1 for the correction", "known_error": "Seventeen donors' levels were 0.19 eV from measured ones on average, but the six deeper than 0.1 eV were 0.4 off and the worst 1.7."}, "notes": ["Charges from +1 to −1 were calculated, in a supercell of 55 atoms whose images lie 12.2 Å apart. There, at one mean-value k-point, away from Γ, VASP relaxed twelve defect structures with PBEsol, and then, with r²SCAN+rVV10, the best at each charge that the defect held. A relaxation stops, often at its first step in the second functional, once it is predicted to gain under 4 meV more in the first or 8 meV in the second, and that gain is counted. One that runs out of steps may have up to 50 meV left. The size correction (after Kumagai and Oba) uses a static permittivity of 10 to 81 by axis. Of three sites it is on the one that is lowest at a charge of +1, by 0.29 and 0.36 eV in PBEsol. Its other charges were started only there, and on another site its levels may differ. Of the four sites that S has, only three were calculated.", "Only the nearest neighbours are listed, so longer bonds may be left out.", "A shallow level's depth isn't the hybrid's own, since the model takes its mass and permittivity from the study in r²SCAN."], "caution": "Some of these results are doubtful; see the notes after them.", "structure": {"cell": {"a": 3.467, "b": 13.276, "c": 12.176}, "sites": [["Ta", "2a", 0, 0, 0], ["Ta", "2b", 0, 0.5, 0.2583], ["Sb", "4d", 0, 0.2009, 0.5314], ["S", "2a", 0, 0, 0.6011], ["S", "4d", 0, 0.1147, 0.8477], ["S", "4d", 0, 0.3072, 0.1767], ["S", "4d", 0, 0.3909, 0.5844]], "relaxed_in": "r²SCAN+rVV10", "starting_structure": "a calculated one from the Alexandria database"}, "values": {"host_band_gap_eV": 0.67, "stable_charges": [1, 0], "further_charges_may_be_stable": true, "transition_levels": [{"charges": "+1/0", "above_valence_band_eV": 0.65, "below_conduction_band_eV": 0.01, "kind": "shallow donor"}]}, "ground_state": {"method": "r²SCAN+rVV10", "program": "our DFT code", "energy_above_hull_meV_per_atom": 108, "magnetic_order": "none"}, "notes_on_the_results": {"notes": ["VASP then ran DD-RSH-CAM on two of the defect's structures and on the perfect cell, with the atoms held. Those are the states that were stable in r²SCAN or might become so, and the hybrid hasn't tested any other charge. The valence-band top is the perfect cell's highest level, moved by r²SCAN's step from its k-point to the true top, and the gap of 0.7 eV is DD-RSH-CAM's by our DFT code. These values leave out spin–orbit coupling, which narrows the ground state's gap by 0.02 eV. DD-RSH-CAM's share of exact exchange falls from 100% at short range to 8% at long range, which is the inverse of the crystal's electronic permittivity, and is half way between at 0.4 Å. Where a band edge is made of d levels whose shell isn't full, DD-RSH-CAM's gap can be far too wide: by 1 to 3 eV in the monoxides from MnO to NiO (Liu et al., 2020, J. Phys.: Condens. Matter 32, 015502). In our tests it is 0.7 eV too wide in TiO₂, whose shell is empty, and in LiCoO₂, whose cobalt has no moment, it is 6.5 eV where HSE06 gives 4.2.", "As the Fermi level rises through the gap, the defect's charge goes from +1 to 0. (+1/0) is shallow: no deeper state of its electron was found, and a hydrogen-like model with a calculated band mass of 0.61 free-electron masses binds it by roughly 0.014 eV. No negative state was found to be stable in the gap.", "Counting from the valence-band top, the study from r²SCAN+rVV10's energies, in HSE06's gap of 0.7 eV, has (+1/0) shallow, about 0.014 eV from the conduction-band bottom by a hydrogen-like model.", "At a charge of +1, it has 2 Ta at 2.65 Å, 1 Sb at 2.95 Å and 1 S at 2.97 Å, where S had 2 Ta at 2.48 Å, 1 Sb at 2.60 Å and 1 S at 2.90 Å.", "At a charge of −1 the extra electrons spread widely from each of the search's usual starting structures that settled in PBEsol, whose conduction band lies too low. A DX centre isn't ruled out.", "The remaining notes are on the crystal's structure and ground state.", "In r²SCAN+rVV10, a gap as narrow as this crystal's is often half the real one, or less."]}, "run_times": {"this_property": ["Our DFT code, r²SCAN DFPT permittivity and Born charges with their ground state (11 atoms, 135 k-points, further k-points of its own for the field's response): 71 s on 16 vCPUs (Intel Xeon).", "Our DFT code, RPA@r²SCAN dielectric matrix at one q-point with its ground state (11 atoms, 3 k-points, 1,169 empty bands, 150 eV screening cutoff): 51 s on 16 vCPUs (Intel Xeon).", "Our DFT code, DD-RSH-CAM single point, 2 runs (11 atoms, 81 k-points): 2.0 to 3.4 min each on 16 vCPUs (Intel Xeon).", "Our DFT code, DD-RSH-CAM's screened stand-in single point with band energies (11 atoms, 81 k-points, bands at 6 k-points): 4.8 min on 16 vCPUs (Intel Xeon).", "Our DFT code, r²SCAN single point, 2 runs (11 atoms): 8 s (48 k-points) and 16 s (135 k-points) on 4 vCPUs (AMD EPYC).", "Our DFT code, r²SCAN single point with band energies (11 atoms, 81 k-points, bands at 102 k-points): 15 s on 16 vCPUs (AMD EPYC).", "Our DFT code, r²SCAN single point with band energies, 2 runs (11 atoms, 81 k-points): 17 s (bands at 4 k-points) and 24 s (bands at 41 k-points) on 4 vCPUs.", "Our DFT code, HSE06 single point with band energies (11 atoms, 81 k-points, bands at 7 k-points): 3.1 min on 16 vCPUs (Intel Xeon).", "Our DFT code, HSE06 single point (11 atoms, 81 k-points): 1.7 min on 16 vCPUs (Intel Xeon).", "Our DFT code, r²SCAN DFPT Γ-point phonons, permittivity and Born charges with their ground state (11 atoms, 135 k-points, further k-points of its own for the field's response): 3.1 min on 16 vCPUs (Intel Xeon).", "Our DFT code, r²SCAN DFPT Γ-point phonons with their ground state (11 atoms, 640 k-points): 7.6 min on 16 vCPUs (Intel Xeon).", "pydefect, finite-size charge corrections, 12 runs: 2 to 3 s each on 4 vCPUs (AMD EPYC), summing to 29 s.", "Its runs, timed or not, include those on the perfect crystal, and the semilocal search for the defect's structures."]}}